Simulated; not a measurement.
{"formula": "MgTi4Se8", "space_group": "C2/m", "property": "magnetic ordering temperature, exchange couplings and magnons", "method": {"name": "r²SCAN linear response, with a classical Monte Carlo", "program": "The DFT code and UppASD 6.0.2"}, "notes": ["The spins are turned slightly, with all the electrons free to relax, and the energy is mapped on E = −Σ J e·e over pairs of unit vectors, so a positive J favours parallel spins.", "The Curie–Weiss temperature is much rougher than an ordering temperature, and can have the wrong sign where couplings compete.", "A coupling's neighbours are the number of such pairs that an atom of its first site has, on average.", "An element's sites are numbered as they come in the structure.", "The remaining notes are on the crystal's structure and ground state.", "Without a U, r²SCAN can turn an insulating sulfide or selenide with moments into a metal, as r²SCAN did GaV₄S₈ in our tests, though most such metals had no gap in HSE06 either."], "caution": "Some of these results are doubtful; see the notes after them.", "structure": {"cell": {"a": 12.485, "b": 7.224, "c": 8.889, "beta": 133.83}, "sites": [["Mg", "2a", 0, 0, 0], ["Ti", "4h", 0, 0.2617, 0.5], ["Ti", "4i", 0.259, 0, 0.5097], ["Se", "4i", 0.029, 0, 0.7268], ["Se", "4i", 0.4631, 0, 0.2575], ["Se", "8j", 0.2159, 0.2497, 0.2607]], "relaxed_in": "r²SCAN", "starting_structure": "a calculated one from the Alexandria database"}, "values": {"curie_temperature_K": 143, "mean_field_temperature_K": 278, "curie_weiss_temperature_K": 278, "model_keeps_the_order": true, "magnon_bandwidth_meV": 486, "mean_spins_with_what_they_induce_μB": {"Ti1": 0.47, "Ti2": 0.5}, "chief_couplings": [{"pair": "Ti1–Ti1", "distance_Å": 3.44, "neighbours": 1, "J_meV": 15.3}, {"pair": "Ti1–Ti1", "distance_Å": 3.78, "neighbours": 1, "J_meV": 5.4}, {"pair": "Ti1–Ti1", "distance_Å": 7.22, "neighbours": 6, "J_meV": 3.5}, {"pair": "Ti1–Ti2", "distance_Å": 3.52, "neighbours": 2, "J_meV": 15.5}, {"pair": "Ti1–Ti2", "distance_Å": 3.7, "neighbours": 2, "J_meV": 8.8}, {"pair": "Ti2–Ti2", "distance_Å": 3.62, "neighbours": 2, "J_meV": 14.2}, {"pair": "Ti2–Ti2", "distance_Å": 6.14, "neighbours": 1, "J_meV": -5.2}, {"pair": "Ti2–Ti2", "distance_Å": 7.22, "neighbours": 6, "J_meV": 3.4}, {"pair": "Ti2–Ti2", "distance_Å": 9.61, "neighbours": 2, "J_meV": -1.0}, {"pair": "Ti2–Ti2", "distance_Å": 9.61, "neighbours": 2, "J_meV": 0.0}]}, "ground_state": {"method": "r²SCAN", "program": "dft", "energy_above_hull_meV_per_atom": 4, "magnetic_order": "ferromagnetic", "kind_of_order_is_decided_in_this_method": false}, "notes_on_the_results": {"notes": ["In this calculation it is a metal.", "All of one atom's couplings add up to: Ti1 +70.0, Ti2 +73.6 meV. The model fades them out between 12 and 24 Å, and each sum is of the faded ones, though the chief couplings are given whole. Couplings that aren't listed change these sums markedly.", "In the model this order is stable against every small turn, so no spiral, canting or other order lies lower.", "Moments this small change their size as they turn, which the model leaves out, so the temperatures may be wrong by a factor of two or more. Couplings that oppose this order cancel 35% of those that favour it. The Monte Carlo's figure is sensitive to errors in that share.", "The magnons are from linear spin-wave theory without anisotropy, and the stiffness D of ħω = Dq² is 283 meV Å², the geometric mean of three principal values that run from 96 to 510. That is an exchange stiffness A of 0.76 pJ/m. But the long waves depend too much on distant couplings for that to be given as a value. The higher magnons would be broadened by the electrons' spin flips. The model holds these small moments at a fixed size, so its magnons may be far off.", "The response is on a k-mesh of 343 points, with a smearing of 0.1 eV.", "A metal's distant couplings converge slowly. In our test on 142 metals of up to 16 atoms, by the force theorem, a k-mesh 1.5 times as fine, with the couplings faded out by 36 Å, changed the mean-field temperature by a median 1%. It changed those stiffnesses and magnon speeds that we would give as values by a median 3%, and one in ten by over 14%, and it reversed the order's stability against small turns in 9 of the metals.", "The remaining notes are on the crystal's structure and ground state.", "Learned potentials relaxed some other structures of this formula and put them higher, and DFT didn't calculate them, so one may still be lower.", "The magnetic order is undecided, since the lowest states are too close to rank with confidence. DFT often gives a metal weak moments that the real one lacks, so this one's may not be real."]}, "run_times": {"this_property": ["r²SCAN single point (13 atoms, 45 k-points, spin-polarised, light settings): 23 s on 4 vCPUs (Intel Xeon).", "r²SCAN single point with exchange couplings (13 atoms, 7×7×7 k-mesh, spin-polarised): 5.7 min on 16 vCPUs (Intel Xeon).", "UppASD, classical Heisenberg Monte Carlo temperature scan with the model's ground state and spin waves (4 spins and 1,640 couplings per cell, supercells of some thousands of spins): 7.4 min on 2 vCPUs (AMD EPYC).", "Together these used 1.8 vCPU-hours."]}}